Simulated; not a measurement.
{"formula": "MgCd3O4", "space_group": "Pmmm", "property": "point defect", "of": {"defect": "Cd vacancy", "site": ["Cd", "1c", 0, 0, 0.5]}, "method": {"name": "HSE06 supercell at one k-point, with the atoms held where r²SCAN left them after a search in PBEsol, and corrected for its size", "program": "VASP 6.6.1, with our DFT code for the band gap and the permittivities, and pydefect 0.10.1 for the correction"}, "notes": ["Only the nearest neighbours are listed, so longer bonds may be left out.", "The remaining notes are on the crystal's structure and ground state.", "The gap of an oxide of Zn, Cd, In or tetravalent Sn in r²SCAN is often half the real one."], "caution": "Some of these results are doubtful; see the notes after them.", "values": {"host_band_gap_eV": 1.29, "stable_charges": [2, -2], "further_charges_may_be_stable": true, "transition_levels": [{"charges": "+2/-2", "above_valence_band_eV": 0.1, "below_conduction_band_eV": 1.19}]}, "structure": {"cell": {"a": 3.233, "b": 4.614, "c": 6.56}, "sites": [["Mg", "1a", 0, 0, 0], ["Cd", "1c", 0, 0, 0.5], ["Cd", "2t", 0.5, 0.5, 0.2448], ["O", "1e", 0, 0.5, 0], ["O", "1g", 0, 0.5, 0.5], ["O", "2s", 0.5, 0, 0.2247]], "relaxed_in": "r²SCAN", "starting_structure": "a calculated one from the Open Quantum Materials Database"}, "ground_state": {"method": "r²SCAN", "program": "our DFT code", "energy_above_hull_meV_per_atom": 66, "magnetic_order": "none"}, "notes_on_the_results": {"notes": ["Charges from +2 to −2 were calculated, in a supercell of 80 atoms whose images lie 10.3 Å apart. There, at one mean-value k-point, away from Γ, VASP relaxed 26 defect structures with PBEsol, and then, with r²SCAN, the best at each charge that the defect held. A relaxation stops, often at its first step in the second functional, once it is predicted to gain under 4 meV more in the first or 8 meV in the second, and that gain is counted. One that runs out of steps may have up to 50 meV left. The size correction (after Kumagai and Oba) uses a static permittivity of 17 to 71 by axis. Of two sites it is on the one that is lowest at a charge of −2, by 0.63 eV in PBEsol. Its other charges were started only there, and on another site its levels may differ.", "VASP then ran HSE06 on five of the defect's structures and on the perfect cell, with the atoms held. Those are the states that were stable in r²SCAN or might become so, and the hybrid hasn't tested any other charge. The valence-band top is the perfect cell's highest level, moved by r²SCAN's step from its k-point to the true top, and the gap of 1.3 eV is HSE06's by our DFT code.", "As the Fermi level rises through the gap, the defect's charge goes from +2 to −2. (+2/−2) lies 0.10 eV above the valence-band top and 1.19 eV below the conduction-band bottom. It takes more than one electron at once (negative U), and there the charge +1 lies 0.32 eV higher, 0 lies 0.13 eV higher by a hydrogen-like estimate and −1 lies 0.05 eV higher by a hydrogen-like estimate.", "Counting from the valence-band top, the study from r²SCAN's energies, in the same gap, has (+2/−1) at 0.03 eV; (−1/−2) shallow, about 0.049 eV from the valence-band top by a hydrogen-like model.", "At a charge of −2, its 6 nearest O (at first 2.31 to 2.42 Å away) move about 0.15 Å outwards. At a charge of +2, one O atom nearby moves 2.1 Å, into the empty site, and then has 2 O at 1.46 to 1.50 Å.", "In HSE06 some of the charge is in a band at a charge of −1, so that state is left out.", "At a charge of +1, HSE06 leaves a force of 1.8 eV/Å, net of any in the perfect cell, on an atom of a localised state that misses being stable by 0.32 eV, so that state might gain up to some tenths of an eV by relaxing.", "At a charge of 0 or above, the vacancy's holes can bond the anions around it in many ways. So further starting structures brought those anions together, or moved one towards the empty site. The most promising new structures, if any, were also relaxed in r²SCAN, and count where it finds them clearly lower. A still lower one isn't ruled out. That near the valence-band top, and at so high a charge, (+2/−2) may not lie in the gap at all, given the error of the correction for the cell's size.", "A charge of −1 came out stable in r²SCAN, and here its energy is only an estimate, so the level that skips it may be false.", "Another form of this crystal is 5 meV per atom lower, so this one may be unstable to a distortion that this supercell can't hold."], "on_the_method": {"known_error": "This sort of defect wasn't checked systematically, but donors' levels deeper than 0.1 eV were 0.3 eV from measured ones on average, and anion vacancies' 0.5 eV."}}, "run_times": {"this_property": ["Our DFT code, r²SCAN single point (8 atoms, 96 k-points): 7 s on 4 vCPUs (Intel Xeon).", "Our DFT code, HSE06 single point with band energies (8 atoms, 144 k-points, bands at 3 k-points): 56 s on 16 vCPUs (Intel Xeon).", "Our DFT code, r²SCAN single point with band energies (8 atoms, 250 k-points, bands at 4 k-points): 12 s on 4 vCPUs (Intel Xeon).", "Our DFT code, r²SCAN DFPT Γ-point phonons, permittivity and Born charges with their ground state (8 atoms, 360 k-points, further k-points of its own for the field's response): 77 s on 16 vCPUs (Intel Xeon).", "Our DFT code, r²SCAN DFPT Γ-point phonons with their ground state (8 atoms, 1,540 k-points): 74 s on 16 vCPUs (Intel Xeon).", "pydefect, finite-size charge corrections, 29 runs: 2 to 4 s each on 4 vCPUs (AMD EPYC), summing to 71 s.", "Its runs, timed or not, include those on the perfect crystal, and the semilocal search for the defect's structures."]}}